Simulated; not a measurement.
{"material": "amorphous SiO₂/largely crystalline HfO₂ with an oxide layer of 75% Ti and 25% Tc", "family": "dipole layers between amorphous silica and largely crystalline hafnia", "design": {"dopant": "Tc", "codopant": "Ti", "share": 75}, "added_cations_1e14_per_cm2": {"Tc": 1.81, "Ti": 5.44}, "method": "Learned potentials made this structure. NEP89 quenched the two films, and PET-MAD relaxed them, and then, with every mass set to 25 u, melted the middle of the stack at 5000 K, held it at 3200 K for 4.5 ps, cooled it to 1400 K in 9 ps and then to 100 K, and relaxed it. r²SCAN at 500 eV (PAW, Γ point, dipole correction) then relaxed it for up to 12 steps, towards 0.12 eV/Å. Atoms tagged 0 stayed where the potentials put them, and those tagged 2 moved as one body. The undoped stacks' and crystalline oxides' values were calculated beforehand in the DFT code, with the same PAW files. A threshold shift is the vacuum step of a blank, which is the same stack with a layer of HfO₂, less this stack's. In trials with Tc alone, no chain of bonds joined the silica to the hafnia in 8 of 11 cells. The shift of such a cell is that of two separate faces with the oxide between them, and not of a bonded gate stack.", "check_against_measurements": "This method missed its check: for six elements, differences between mean shifts were 0.32 V off, where 0.25 was allowed and predicting no change gives 0.44. That supports a large change's direction, and not its size. The other quantities are unchecked. No measured shift was compared for Tc. Measured with Ti alone, in other stacks: about +0.25 V for 1 nm of its oxide (Maeng et al., Applied Physics Letters 96, 082905, 2010).", "limits": "There is no silicon channel, gate metal or fixed charge, and the layer was put at the interface by hand. The potentials have no explicit long-range electrostatics. PET-MAD's energies favour large dipoles more than r²SCAN's do, so it probably exaggerates differences between layers. The slab's free faces can set its gap. The melt's height is fixed by an assumed volume for each oxide, which the added thickness mostly repeats.", "note": "This is one small glass. Its step scatters from glass to glass by 0.6 to 1.2 V, depending on the layer, so only the mean of many is a prediction. A state's shares are as the DFT code divides it among the atoms, and another division would give other shares.", "zero_of_the_shifts": "The blank only adds HfO₂ to HfO₂, which should shift nothing, yet its vacuum step lies 0.26 ± 0.05 V from that of the stack with no layer, for an unknown cause. So the zero of these shifts is unsure by about that much, and those from the blank were mostly more negative than the measured ones.", "threshold_shift_of_all_cells_V": {"mean": -0.349, "standard_error": 0.079, "cells": 114, "mean_from_the_stack_with_no_layer": -0.101}, "r2SCAN": {"vacuum_step_hafnia_less_silica_eV": -0.522, "slab_gap_eV": 1.488, "highest_filled_state_shares": {"O": 0.95, "Si": 0.0, "Hf": 0.05, "Ti": 0.0, "Tc": 0.0}, "lowest_empty_state_shares": {"O": 0.47, "Si": 0.0, "Hf": 0.02, "Ti": 0.03, "Tc": 0.48}, "threshold_shift_V": -1.168, "largest_force_left_eV_per_angstrom": 0.279, "dopants": {"Tc": {"effective_coordination_number": 4.44, "oxygen_bond_angstrom": 1.771, "share_of_its_oxygens_on_Si": 0.1, "share_of_its_oxygens_on_Hf": 0.5}, "Ti": {"effective_coordination_number": 4.39, "oxygen_bond_angstrom": 1.87, "share_of_its_oxygens_on_Si": 0.12, "share_of_its_oxygens_on_Hf": 0.67}}, "Si_O_Si_bridges": 45, "oxygens_on_one_Si": 6, "O_O_bonds": 0}, "structure_from_the_learned_potentials": {"cell_angstrom": [10.5, 10.5, 30.0], "elements": "O O O O O O O O O Si O O Si Si O Si Si Si O O O O O O O Si O O O O O Si O O O O O O O O O O Si Si Si O Si O O O Si O O O Si Si O O Si Si Si O Si O Si Si O O Si O Si Si O Hf O O O O O O O Hf Hf O O O Hf Hf O Hf O O O Hf Hf O Hf O O O Hf O O O O O O Hf O O O O Hf O O Hf O Hf Hf O O O O Hf O Hf O O O O O Hf O Hf Hf O Hf Hf O Hf O Hf O O Ti O Ti O O Tc Ti O O Ti O O O O O O Ti O O O Ti O Tc O O O O", "tags": "100100010010101110101101110110001101111000110010000000101110111110110000222121121221112121122211111112121211212221111122122112111222221221222122111111111111111111111111111", "positions_angstrom": [[2.02, 2.135, 10.682], [7.977, 2.748, 7.011], [0.426, 9.484, 7.593], [2.089, 7.187, 11.951], [2.584, 2.646, 5.883], [4.185, 0.449, 6.344], [9.515, 9.741, 5.406], [1.7, 5.493, 10.097], [2.039, 4.202, 7.909], [7.746, 1.691, 8.206], [9.263, 4.56, 18.61], [6.371, 1.012, 7.749], [2.376, 0.919, 9.606], [0.568, 9.525, 5.967], [10.259, 0.502, 15.407], [5.4, 5.333, 9.757], [0.259, 4.816, 14.079], [9.56, 9.828, 8.381], [6.365, 9.842, 10.37], [1.297, 8.131, 5.469], [8.558, 6.169, 10.259], [3.824, 0.279, 9.923], [8.597, 4.931, 5.769], [7.767, 8.201, 11.811], [7.59, 2.151, 9.767], [0.691, 1.296, 11.24], [0.085, 3.268, 6.381], [7.219, 5.603, 12.4], [6.041, 6.726, 10.344], [8.351, 9.051, 7.625], [9.152, 0.88, 8.211], [5.559, 10.349, 7.002], [0.922, 3.343, 14.348], [9.356, 4.785, 14.844], [2.138, 6.81, 7.645], [0.974, 0.136, 10.056], [9.115, 9.419, 9.921], [7.382, 2.952, 12.237], [9.84, 2.198, 11.177], [9.245, 4.48, 8.353], [2.243, 1.184, 8.036], [7.773, 6.522, 7.72], [7.407, 6.736, 11.262], [4.009, 5.207, 13.593], [9.147, 3.828, 6.845], [1.614, 5.299, 5.586], [6.372, 4.231, 12.232], [8.038, 7.598, 5.384], [1.598, 0.23, 5.633], [6.657, 4.666, 8.98], [1.607, 3.85, 6.391], [4.051, 5.562, 8.903], [10.165, 6.702, 6.749], [6.602, 9.758, 5.862], [8.234, 1.939, 11.243], [1.216, 6.734, 6.31], [0.819, 0.548, 12.652], [0.359, 5.138, 12.456], [4.872, 9.527, 9.839], [2.69, 1.112, 6.466], [3.51, 7.916, 12.262], [2.927, 4.753, 12.46], [7.855, 9.583, 10.945], [4.178, 8.418, 10.837], [1.738, 5.613, 11.721], [8.066, 5.465, 8.901], [5.284, 4.318, 11.032], [8.097, 0.428, 11.827], [8.619, 6.443, 6.347], [5.19, 9.317, 8.234], [2.451, 5.576, 8.658], [8.099, 9.102, 6.013], [5.545, 4.023, 22.799], [4.076, 7.524, 24.186], [2.78, 2.277, 24.561], [5.407, 4.135, 13.563], [5.222, 9.273, 24.612], [9.664, 7.559, 19.018], [4.565, 5.456, 17.62], [8.075, 4.025, 22.609], [5.787, 8.09, 16.302], [6.662, 5.773, 23.09], [1.411, 2.276, 23.087], [2.728, 7.451, 16.386], [6.928, 5.945, 20.802], [1.737, 5.759, 20.979], [1.412, 9.275, 23.084], [8.745, 5.226, 16.744], [10.473, 2.273, 24.613], [2.946, 0.504, 20.512], [6.502, 4.002, 19.134], [2.781, 9.278, 24.559], [2.779, 5.779, 24.56], [4.075, 0.523, 24.189], [8.158, 4.163, 20.384], [4.219, 2.206, 20.976], [2.921, 3.902, 20.478], [7.254, 6.296, 17.908], [9.54, 0.354, 18.528], [9.409, 2.385, 20.187], [8.32, 0.606, 20.387], [2.825, 7.525, 22.602], [1.647, 9.322, 20.93], [5.22, 5.773, 24.612], [4.198, 5.562, 20.365], [8.03, 5.776, 24.566], [6.992, 2.302, 20.988], [5.525, 2.172, 19.476], [0.295, 4.026, 22.8], [6.86, 9.278, 20.999], [0.296, 7.526, 22.799], [10.474, 9.275, 24.612], [9.326, 7.525, 24.192], [7.076, 4.285, 16.109], [1.64, 2.222, 20.884], [3.628, 3.849, 16.804], [4.882, 7.681, 19.188], [0.367, 5.884, 19.344], [4.074, 4.022, 24.19], [8.076, 0.525, 22.607], [9.433, 9.397, 20.693], [8.032, 2.277, 24.567], [8.077, 7.524, 22.608], [0.465, 2.242, 18.857], [4.407, 0.374, 19.057], [6.663, 2.275, 23.092], [4.176, 9.274, 20.919], [1.104, 6.058, 14.731], [0.491, 8.698, 17.118], [2.825, 0.525, 22.603], [5.547, 0.525, 22.8], [9.328, 0.524, 24.19], [0.297, 0.525, 22.796], [1.41, 5.776, 23.086], [3.204, 7.424, 20.501], [5.222, 2.274, 24.616], [6.663, 9.274, 23.089], [0.399, 9.237, 19.244], [5.549, 7.524, 22.799], [9.325, 4.024, 24.193], [8.031, 9.277, 24.565], [8.267, 7.582, 20.486], [2.823, 4.025, 22.605], [10.472, 5.775, 24.614], [6.452, 2.934, 15.264], [1.752, 7.517, 19.126], [5.53, 9.421, 19.623], [9.454, 5.789, 20.815], [3.181, 9.229, 13.152], [7.294, 8.049, 16.993], [0.967, 2.036, 15.591], [0.869, 8.552, 14.615], [3.902, 3.236, 18.76], [1.718, 10.075, 13.899], [2.295, 0.832, 14.987], [6.816, 0.586, 19.086], [7.2, 8.524, 18.775], [1.977, 2.693, 16.946], [1.555, 0.514, 18.954], [4.389, 6.754, 13.098], [9.013, 0.81, 16.618], [9.998, 2.414, 16.999], [4.961, 2.563, 16.161], [3.554, 4.93, 15.087], [5.578, 5.77, 18.997], [7.594, 1.63, 15.712], [1.111, 7.444, 16.036], [8.462, 7.14, 15.978], [8.055, 9.592, 16.608], [1.375, 4.08, 19.095], [0.265, 6.1, 17.084]]}, "structure_after_r2SCAN": {"cell_angstrom": [10.5, 10.5, 30.0], "elements": "O O O O O O O O O Si O O Si Si O Si Si Si O O O O O O O Si O O O O O Si O O O O O O O O O O Si Si Si O Si O O O Si O O O Si Si O O Si Si Si O Si O Si Si O O Si O Si Si O Hf O O O O O O O Hf Hf O O O Hf Hf O Hf O O O Hf Hf O Hf O O O Hf O O O O O O Hf O O O O Hf O O Hf O Hf Hf O O O O Hf O Hf O O O O O Hf O Hf Hf O Hf Hf O Hf O Hf O O Ti O Ti O O Tc Ti O O Ti O O O O O O Ti O O O Ti O Tc O O O O", "tags": "100100010010101110101101110110001101111000110010000000101110111110110000222121121221112121122211111112121211212221111122122112111222221221222122111111111111111111111111111", "positions_angstrom": [[2.09, 2.369, 10.539], [7.977, 2.748, 7.011], [0.426, 9.484, 7.593], [2.195, 7.526, 11.832], [2.584, 2.646, 5.883], [4.185, 0.449, 6.344], [9.515, 9.741, 5.406], [1.688, 5.654, 10.088], [2.039, 4.202, 7.909], [7.746, 1.691, 8.206], [8.939, 5.549, 18.524], [6.371, 1.012, 7.749], [2.468, 1.049, 9.608], [0.568, 9.525, 5.967], [9.996, 1.334, 15.442], [5.404, 5.36, 9.746], [0.23, 5.539, 14.135], [9.56, 9.828, 8.381], [6.502, 10.01, 10.266], [1.297, 8.131, 5.469], [8.553, 6.212, 10.238], [3.958, 0.486, 9.885], [8.597, 4.931, 5.769], [7.751, 8.281, 11.768], [7.591, 2.183, 9.745], [0.782, 1.56, 11.178], [0.085, 3.268, 6.381], [7.223, 5.686, 12.374], [6.033, 6.767, 10.311], [8.351, 9.051, 7.625], [9.152, 0.88, 8.211], [5.559, 10.349, 7.002], [0.788, 4.008, 14.38], [9.303, 5.658, 14.842], [2.138, 6.81, 7.645], [1.121, 0.258, 10.179], [9.205, 9.43, 9.929], [7.421, 3.047, 12.163], [9.873, 2.357, 11.061], [9.245, 4.48, 8.353], [2.243, 1.184, 8.036], [7.773, 6.522, 7.72], [7.404, 6.808, 11.227], [4.052, 5.504, 13.488], [9.147, 3.828, 6.845], [1.614, 5.299, 5.586], [6.403, 4.3, 12.212], [8.038, 7.598, 5.384], [1.598, 0.23, 5.633], [6.657, 4.666, 8.98], [1.607, 3.85, 6.391], [4.051, 5.562, 8.903], [10.165, 6.702, 6.749], [6.602, 9.758, 5.862], [8.282, 2.029, 11.204], [1.216, 6.734, 6.31], [0.966, 1.049, 12.678], [0.358, 5.722, 12.489], [4.981, 9.703, 9.817], [2.69, 1.112, 6.466], [3.592, 8.23, 12.259], [2.916, 5.069, 12.418], [7.937, 9.667, 10.929], [4.333, 8.66, 10.87], [1.746, 5.972, 11.685], [8.066, 5.465, 8.901], [5.285, 4.369, 11.036], [8.22, 0.512, 11.802], [8.619, 6.443, 6.347], [5.19, 9.317, 8.234], [2.451, 5.576, 8.658], [8.099, 9.102, 6.013], [5.231, 5.042, 22.713], [3.761, 8.542, 24.1], [2.466, 3.295, 24.475], [5.387, 4.341, 13.521], [4.908, 10.292, 24.526], [9.356, 8.544, 18.887], [4.171, 6.399, 17.561], [7.761, 5.043, 22.523], [5.574, 9.099, 16.18], [6.348, 6.792, 23.004], [1.097, 3.295, 23.0], [2.563, 8.294, 16.432], [6.611, 6.971, 20.689], [1.415, 6.758, 20.893], [1.098, 10.294, 22.998], [8.476, 6.148, 16.636], [10.159, 3.292, 24.527], [2.675, 1.52, 20.435], [6.162, 5.026, 19.065], [2.466, 10.297, 24.473], [2.465, 6.798, 24.474], [3.761, 1.542, 24.103], [7.827, 5.158, 20.297], [3.942, 3.17, 20.897], [2.588, 4.931, 20.442], [6.919, 7.233, 17.763], [9.257, 1.325, 18.466], [9.1, 3.384, 20.09], [8.008, 1.604, 20.321], [2.511, 8.544, 22.516], [1.359, 10.301, 20.844], [4.906, 6.791, 24.526], [3.881, 6.584, 20.284], [7.716, 6.795, 24.479], [6.687, 3.306, 20.873], [5.226, 3.159, 19.335], [-0.019, 5.044, 22.714], [6.565, 10.293, 20.897], [-0.018, 8.544, 22.713], [10.16, 10.294, 24.526], [9.012, 8.543, 24.106], [6.848, 5.19, 15.958], [1.329, 3.239, 20.786], [3.32, 4.699, 16.912], [4.54, 8.685, 19.09], [0.052, 6.866, 19.276], [3.76, 5.041, 24.104], [7.761, 1.544, 22.521], [9.138, 10.378, 20.605], [7.717, 3.296, 24.48], [7.763, 8.542, 22.521], [0.186, 3.221, 18.803], [4.106, 1.356, 18.958], [6.348, 3.294, 23.006], [3.89, 10.288, 20.836], [1.175, 6.706, 14.79], [0.321, 9.566, 16.972], [2.511, 1.544, 22.517], [5.233, 1.544, 22.714], [9.014, 1.542, 24.104], [-0.018, 1.544, 22.71], [1.096, 6.795, 23.0], [2.893, 8.452, 20.425], [4.908, 3.293, 24.53], [6.349, 10.293, 23.003], [0.11, 10.215, 19.178], [5.235, 8.543, 22.712], [9.011, 5.043, 24.107], [7.717, 10.296, 24.478], [7.967, 8.582, 20.4], [2.508, 5.044, 22.519], [10.158, 6.794, 24.528], [6.044, 3.748, 15.477], [1.438, 8.501, 19.054], [5.224, 10.414, 19.518], [9.139, 6.792, 20.732], [3.295, 9.55, 13.156], [7.072, 8.988, 16.896], [0.85, 2.656, 15.561], [0.753, 9.219, 14.465], [3.527, 4.222, 18.818], [1.886, 10.558, 13.876], [2.178, 1.344, 15.058], [6.542, 1.569, 18.979], [6.883, 9.45, 18.676], [1.756, 3.409, 16.94], [1.258, 1.482, 18.896], [4.459, 7.038, 13.053], [8.758, 1.796, 16.613], [9.757, 3.353, 16.922], [4.881, 3.441, 16.832], [3.679, 5.245, 15.001], [5.241, 6.779, 18.902], [7.292, 2.518, 15.661], [0.961, 8.252, 16.015], [8.191, 8.041, 15.855], [7.829, 10.522, 16.55], [1.083, 5.087, 18.957], [0.034, 6.997, 17.023]]}, "run_times": ["melt and quench of 2 cells with the learned potential PET-MAD, 64 runs (171 atoms): 2,274 to 5,690 s each on 4 vCPUs (AMD EPYC, Intel Xeon).", "r²SCAN relaxation, 128 runs (171 atoms): 137 to 883 s each on 16 vCPUs (AMD EPYC, Intel Xeon).", "HSE06 single point, 3 runs (171 atoms): 1,009 to 1,162 s each on 16 vCPUs (AMD EPYC)."]}